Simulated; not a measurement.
{"molecule": "Ta(NtBu)(OH)", "what": "How (tert-butylimido)(hydroxo)tantalum ionises, takes up an electron and breaks into ions, in the gas", "formula": "C4H10NOTa", "ligands": {"NtBu": "tert-butylimido", "OH": "hydroxo"}, "about": "Each species is calculated as one molecule in vacuum, in its lowest form found. Molecules are chosen to fill series, and some have never been made.", "series": ["The ions of M(NtBu)(OH), in the gas", "The ions of Ta(NtBu)X, in the gas", "The ions of Ta(NtBu)(OH)ₙ, in the gas", "Ions by the loss of NtBu from M(NtBu)(OH), in the gas", "Ions by the loss of NtBu from Ta(NtBu)X, in the gas", "Ions by the loss of NtBu from Ta(NtBu)(OH)ₙ, in the gas", "Ions by the loss of OH from M(NtBu)(OH), in the gas", "Ions by the loss of X from Ta(NtBu)X, in the gas", "Ions by the loss of OH from Ta(NtBu)(OH)ₙ, in the gas"], "method": {"program": "PySCF 2.15.1, with density fitting. Our own code converges most of its orbitals, by direct minimisation, moves the atoms, and does some of its sums in a faster order.", "structures": "Relaxed in ωB97X-D3(BJ) and def2-TZVP (def2-SVP on C and H past 12 atoms), with core potentials beyond Kr, and with diffuse s and p functions for an anion. Differences of its forces gave the harmonic vibrations. Hirshfeld's charges and spins rest on spherical, spin-restricted Hartree–Fock atoms in their ground configurations, with fractional fillings.", "search": "A neutral's shapes, conformers and spins were searched with the learned potential OrbMol-v2, and then with DFT. Each ion was relaxed in its likely spins, first in def2-SVP, from the neutral's structure, from forms that the potential proposed and, with up to 8 atoms, from stretched and bent ones. It's the lowest form that any start reached, even if its bonds changed. Other isomers weren't searched for, and may lie lower.", "energies": "Differences of single points on those structures, with all electrons and scalar relativity (X2C), in x2c-TZVPPall with diffuse s, p and d functions (on H, x2c-TZVPall with a diffuse s). Each electronic state is the lowest found in ωB97X-D3(BJ), and the other methods start from it. Open shells are unrestricted, and so is a singlet where that was found to lower it. The main method is ωB97M-V, whose VV10 term is added after convergence, and B2GP-PLYP is a double hybrid. Each species has the spin that is lowest in ωB97M-V, unless all three other functionals put another lower. PBE0, and r²SCAN more so, tend to spread a hole or an extra electron too widely, which makes such ions too stable. An anion counts only if it holds its electron, in ωB97M-V and at its own structure, since the energy of one that doesn't depends on the basis.", "CCSD(T)": "On BHandHLYP's determinant of the same state, in x2c-QZVPPall with diffuse s to f functions (on H, x2c-TZVPPall with diffuse s and p). The empty orbitals are cut to the natural ones with fillings over about 10⁻⁴, and MP2 adds the rest. The valence is correlated, with the outer core of groups 1 to 12 and the filled d shell of groups 13 and 14. It isn't extrapolated to a complete basis.", "shared_terms": "Every method's value includes the same spin–orbit shift, from two-component X2C with Boettger's screening, in a split-valence basis, with 30% exact and 70% non-collinear Slater exchange, whose spin part is scaled where a transition metal's spin would otherwise change. In tests that scaling itself lowered a state by up to 0.14 eV (2% of an ionisation energy), and which states had it isn't recorded. The shift can also miss much of a degenerate level's lowering, which matters most in small radicals of heavy metals. Adiabatic values and thresholds are for 0 K, with the same unscaled zero-point energies. Vertical ones have none. An affinity is positive where the anion lies below the neutral.", "neutrals_whose_search_was_refined_in_PBE0-D3(BJ)_in_dft": ["Ta(OH)", "OH"]}, "checks_against_measurements": ["On 24 measured vertical ionisation energies of transition metals' compounds (d⁰ and d¹⁰ halides and oxides, metallocenes and two carbonyls), ωB97M-V is off by a mean of 0.22 eV (2.3%), which passes the limit of 5% that was set beforehand, as do its trends. It had no case like this one, so this counts as unchecked.", "On 23 measured adiabatic ionisation energies of transition metals' compounds (small oxides, carbonyls, Cp compounds and three monofluorides), ωB97M-V is off by a mean of 0.22 eV (2.9%), which passes the limit of 5% that was set beforehand, as do its trends. It had no case like this one, so this counts as unchecked.", "On 36 measured adiabatic electron affinities of transition metals' compounds (mostly oxides and carbonyls, with only two halides), ωB97M-V is off by a mean of 0.20 eV (9.8%), which passes the limit of 12% that was set beforehand, as do its trends. It had no case like this one, so this counts as unchecked.", "On 14 measured vertical detachment energies (two thirds of them of metal halides' closed-shell anions), ωB97M-V is off by a mean of 0.13 eV (2.7%), but that is too few to judge. It gave no value for 1 more. Its mean signed error is -2.0%, and its largest is 0.22 eV. Its differences between related molecules are 17% off, and 5 of the 5 that are clearly not zero have the right sign. The other methods' mean errors are PBE0-D3(BJ) 11.1% on 14, r²SCAN-D4 15.0% on 14, B2GP-PLYP-D3(BJ) 5.4% on 14, CCSD(T) 1.2% on 14.", "On 16 measured thresholds of dissociative ionisation (of halomethanes, three hydrides and three carbonyls), ωB97M-V is off by a mean of 0.25 eV (2.1%), which passes the limit of 3% that was set beforehand, as do its trends. It had no case like this one, so this counts as unchecked.", "Vertical affinities and the other thresholds have no check of their own."], "check_of_the_search": "120 of these molecules, of up to 25 atoms, were drawn at random and calculated again from other starts, with twice the search. Of 63 main-group ones, 59 kept their ionisation energies and adiabatic affinity within 0.05 eV (about 0.5% of an ionisation energy), and in 1 a value changed by over 0.2 eV or only one search found the ion. Of 57 with a transition metal, 54 kept their ionisation energies and adiabatic affinity within 0.05 eV (about 0.5% of an ionisation energy), and in none a value changed by over 0.2 eV or only one search found the ion.", "check_in_a_second_code": "Psi4 1.11 repeated ωB97M-V's single points for 56 small molecules drawn at random, from its own first guess and with no search for the electronic state. Of 99 adiabatic ionisation energies and affinities, 88 agree within 0.02 eV (about 0.2% of an ionisation energy, or 1% of an affinity), and 9 differ by over 0.1 eV. In 8 of those Psi4's total energies are the higher, as they would be if it stopped in a higher state. The median difference is 0.3 meV. ", "doubts": ["Some of these results are doubtful; see the notes after them."], "ionisation": {"vertical_ionisation_energy": {"eV": {"ωB97M-V": 6.83, "PBE0-D3(BJ)": 6.62, "r²SCAN-D4": 6.56, "B2GP-PLYP-D3(BJ)": 6.55, "CCSD(T)": 6.8}, "agreement": "They agree on its sign, and span 0.28 eV (4% of ωB97M-V's).", "of_which_eV": {"spin–orbit": 0.07}}, "adiabatic_ionisation_energy": {"eV": {"ωB97M-V": 6.71, "PBE0-D3(BJ)": 6.49, "r²SCAN-D4": 6.44, "B2GP-PLYP-D3(BJ)": 6.44, "CCSD(T)": 6.72}, "agreement": "They agree on its sign, and span 0.28 eV (4% of ωB97M-V's).", "of_which_eV": {"zero-point": 0.03, "spin–orbit": 0.06}}, "the_ion's_relaxation_from_the_neutral's_structure_in_ωB97M-V_eV": -0.13, "the_orbital_that_is_emptied_in_ωB97M-V": {"percent_on": {"Ta 6s": 58, "Ta 5d": 34, "beyond the free atoms' filled and partly filled shells": 6}, "rms_radius_Å": 1.7, "note": "One of the two states is a broken-symmetry singlet, which can make this orbital too local.", "without_that_electron_it_is_a": "doublet"}}, "attachment": {"vertical_electron_affinity": {"eV": {"ωB97M-V": 0.64, "PBE0-D3(BJ)": 0.64, "r²SCAN-D4": 0.68, "B2GP-PLYP-D3(BJ)": 0.56, "CCSD(T)": 0.62}, "agreement": "They agree on its sign, and span 0.12 eV (19% of ωB97M-V's).", "of_which_eV": {"spin–orbit": 0.15}}, "adiabatic_electron_affinity": {"eV": {"ωB97M-V": 0.96, "PBE0-D3(BJ)": 0.82, "r²SCAN-D4": 0.83, "B2GP-PLYP-D3(BJ)": 0.92, "CCSD(T)": 0.92}, "agreement": "They agree on its sign, and span 0.14 eV (15% of ωB97M-V's).", "of_which_eV": {"zero-point": 0.06, "spin–orbit": 0.11}}, "anion's_vertical_detachment_energy": {"eV": {"ωB97M-V": 1.4, "PBE0-D3(BJ)": 1.32, "r²SCAN-D4": 1.31, "B2GP-PLYP-D3(BJ)": 1.37, "CCSD(T)": 1.44}, "agreement": "They agree on its sign, and span 0.13 eV (9% of ωB97M-V's).", "of_which_eV": {"spin–orbit": 0.16}}, "the_ion's_relaxation_from_the_neutral's_structure_in_ωB97M-V_eV": -0.3, "the_extra_electron's_orbital_in_the_relaxed_anion_in_ωB97M-V": {"percent_on": {"Ta 5d": 83, "Ta 6s": 11}, "rms_radius_Å": 1.5, "note": "One of the two states is a broken-symmetry singlet, which can make this orbital too local.", "without_that_electron_it_is_a": "singlet"}}, "breaking": {"a_threshold_is": "The least energy that an electron has to bring, for two parts at rest in their lowest forms. An ion can appear later than that, since no barrier or rate of breaking is calculated, and attachment happens only at the molecule's resonances, which aren't calculated either. A negative threshold means that the step gives out energy. To break a bond into neutrals or an ion pair, an electron usually has to excite the molecule first, which can take several eV more than the energy given. Only the breaks that are listed were calculated, and another, such as one within a ligand or the loss of H2 or HX, may need less.", "breaks": [{"parts": [{"species": "Ta(OH)", "name": "hydroxotantalum", "spins": {"Ta(OH)": "triplet", "Ta(OH)⁺": "quartet", "Ta(OH)⁻": "quartet"}, "in_ωB97M-V_eV": {"adiabatic ionisation energy": 6.95, "adiabatic electron affinity": 0.44}}, {"species": "NtBu", "name": "tert-butylnitrene", "spins": {"NtBu": "triplet", "NtBu⁺": "doublet", "NtBu⁻": "doublet"}, "in_ωB97M-V_eV": {"adiabatic ionisation energy, to NtBu⁺ (rearranged)": 6.0, "adiabatic electron affinity": 0.28}, "notes": ["NtBu⁺ has 1 stretched or broken C–C bond (2.60 Å) and 1 new C–N contact at a bonding distance (1.42 Å)."]}], "thresholds": [{"bond dissociation energy at 0 K": "Ta(NtBu)(OH) → Ta(OH) + NtBu", "eV": {"ωB97M-V": 5.96, "PBE0-D3(BJ)": 6.08, "r²SCAN-D4": 6.23, "B2GP-PLYP-D3(BJ)": 6.42, "CCSD(T)": 6.24}, "agreement": "They agree on its sign, and span 0.46 eV (8% of ωB97M-V's).", "of_which_eV": {"zero-point": -0.15, "spin–orbit": 0.02}}, {"dissociative ionisation": "e⁻ + Ta(NtBu)(OH) → Ta(OH)⁺ + NtBu + 2 e⁻", "eV": {"ωB97M-V": 12.91, "PBE0-D3(BJ)": 12.74, "r²SCAN-D4": 12.77, "B2GP-PLYP-D3(BJ)": 13.2, "CCSD(T)": 13.2}, "agreement": "They agree on its sign, and span 0.46 eV (4% of ωB97M-V's).", "of_which_eV": {"zero-point": -0.11, "spin–orbit": 0.08}, "dissociation_energy_of_Ta(NtBu)(OH)⁺_into_these_in_ωB97M-V_eV": 6.2}, {"dissociative ionisation": "e⁻ + Ta(NtBu)(OH) → Ta(OH) + NtBu⁺ (rearranged) + 2 e⁻", "eV": {"ωB97M-V": 11.96, "PBE0-D3(BJ)": 12.0, "r²SCAN-D4": 12.13, "B2GP-PLYP-D3(BJ)": 12.42, "CCSD(T)": 12.39}, "agreement": "They agree on its sign, and span 0.46 eV (4% of ωB97M-V's).", "of_which_eV": {"zero-point": -0.15, "spin–orbit": 0.02}, "dissociation_energy_of_Ta(NtBu)(OH)⁺_into_these_in_ωB97M-V_eV": 5.25}, {"dissociative attachment": "e⁻ + Ta(NtBu)(OH) → Ta(OH)⁻ + NtBu", "eV": {"ωB97M-V": 5.52, "PBE0-D3(BJ)": 5.49, "r²SCAN-D4": 5.53, "B2GP-PLYP-D3(BJ)": 5.98, "CCSD(T)": 5.76}, "agreement": "They agree on its sign, and span 0.49 eV (9% of ωB97M-V's).", "of_which_eV": {"zero-point": -0.15, "spin–orbit": 0.05}, "dissociation_energy_of_Ta(NtBu)(OH)⁻_into_these_in_ωB97M-V_eV": 6.48}, {"dissociative attachment": "e⁻ + Ta(NtBu)(OH) → Ta(OH) + NtBu⁻", "eV": {"ωB97M-V": 5.68, "PBE0-D3(BJ)": 5.88, "r²SCAN-D4": 5.94, "B2GP-PLYP-D3(BJ)": 6.18, "CCSD(T)": 5.92}, "agreement": "They agree on its sign, and span 0.50 eV (9% of ωB97M-V's).", "of_which_eV": {"zero-point": -0.23, "spin–orbit": 0.02}, "dissociation_energy_of_Ta(NtBu)(OH)⁻_into_these_in_ωB97M-V_eV": 6.64}, {"ion pair": "e⁻ + Ta(NtBu)(OH) → Ta(OH)⁻ + NtBu⁺ (rearranged) + e⁻", "eV": {"ωB97M-V": 11.52, "PBE0-D3(BJ)": 11.41, "r²SCAN-D4": 11.43, "B2GP-PLYP-D3(BJ)": 11.98, "CCSD(T)": 11.91}, "agreement": "They agree on its sign, and span 0.57 eV (5% of ωB97M-V's).", "of_which_eV": {"zero-point": -0.15, "spin–orbit": 0.05}}]}, {"parts": [{"species": "Ta(NtBu)", "name": "(tert-butylimido)tantalum", "spins": {"Ta(NtBu)": "doublet", "Ta(NtBu)⁺": "singlet", "Ta(NtBu)⁻": "triplet"}, "in_ωB97M-V_eV": {"adiabatic ionisation energy": 6.89, "adiabatic electron affinity": 0.41}}, {"species": "OH", "name": "hydroxyl radical", "spins": {"OH": "doublet", "OH⁺": "triplet", "OH⁻": "singlet"}, "in_ωB97M-V_eV": {"adiabatic ionisation energy": 12.98, "adiabatic electron affinity": 1.7}}], "thresholds": [{"bond dissociation energy at 0 K": "Ta(NtBu)(OH) → Ta(NtBu) + OH", "eV": {"ωB97M-V": 5.12, "PBE0-D3(BJ)": 5.1, "r²SCAN-D4": 5.27, "B2GP-PLYP-D3(BJ)": 5.07, "CCSD(T)": 5.12}, "agreement": "They agree on its sign, and span 0.20 eV (4% of ωB97M-V's).", "of_which_eV": {"zero-point": -0.13, "spin–orbit": -0.11}}, {"dissociative ionisation": "e⁻ + Ta(NtBu)(OH) → Ta(NtBu)⁺ + OH + 2 e⁻", "eV": {"ωB97M-V": 12.01, "PBE0-D3(BJ)": 11.85, "r²SCAN-D4": 11.9, "B2GP-PLYP-D3(BJ)": 11.84, "CCSD(T)": 12.09}, "agreement": "They agree on its sign, and span 0.25 eV (2% of ωB97M-V's).", "of_which_eV": {"zero-point": -0.12, "spin–orbit": 0.02}, "dissociation_energy_of_Ta(NtBu)(OH)⁺_into_these_in_ωB97M-V_eV": 5.3}, {"dissociative ionisation": "e⁻ + Ta(NtBu)(OH) → Ta(NtBu) + OH⁺ + 2 e⁻", "eV": {"ωB97M-V": 18.1, "PBE0-D3(BJ)": 18.06, "r²SCAN-D4": 18.26, "B2GP-PLYP-D3(BJ)": 18.0, "CCSD(T)": 18.04}, "agreement": "They agree on its sign, and span 0.26 eV (1% of ωB97M-V's).", "of_which_eV": {"zero-point": -0.17, "spin–orbit": -0.11}, "dissociation_energy_of_Ta(NtBu)(OH)⁺_into_these_in_ωB97M-V_eV": 11.39}, {"dissociative attachment": "e⁻ + Ta(NtBu)(OH) → Ta(NtBu)⁻ + OH", "eV": {"ωB97M-V": 4.71, "PBE0-D3(BJ)": 4.56, "r²SCAN-D4": 4.64, "B2GP-PLYP-D3(BJ)": 4.84, "CCSD(T)": 4.63}, "agreement": "They agree on its sign, and span 0.28 eV (6% of ωB97M-V's).", "of_which_eV": {"zero-point": -0.16, "spin–orbit": 0.04}, "dissociation_energy_of_Ta(NtBu)(OH)⁻_into_these_in_ωB97M-V_eV": 5.67}, {"dissociative attachment": "e⁻ + Ta(NtBu)(OH) → Ta(NtBu) + OH⁻", "eV": {"ωB97M-V": 3.42, "PBE0-D3(BJ)": 3.52, "r²SCAN-D4": 3.66, "B2GP-PLYP-D3(BJ)": 3.33, "CCSD(T)": 3.34}, "agreement": "They agree on its sign, and span 0.33 eV (10% of ωB97M-V's).", "of_which_eV": {"zero-point": -0.12, "spin–orbit": -0.11}, "dissociation_energy_of_Ta(NtBu)(OH)⁻_into_these_in_ωB97M-V_eV": 4.38}, {"ion pair": "e⁻ + Ta(NtBu)(OH) → Ta(NtBu)⁺ + OH⁻ + e⁻", "eV": {"ωB97M-V": 10.3, "PBE0-D3(BJ)": 10.27, "r²SCAN-D4": 10.29, "B2GP-PLYP-D3(BJ)": 10.1, "CCSD(T)": 10.31}, "agreement": "They agree on its sign, and span 0.21 eV (2% of ωB97M-V's).", "of_which_eV": {"zero-point": -0.11, "spin–orbit": 0.02}}]}], "notes": ["In ωB97M-V the lowest dissociative ionisation here is e⁻ + Ta(NtBu)(OH) → Ta(OH) + NtBu⁺ (rearranged) + 2 e⁻, at 11.96 eV. Another is lower in PBE0-D3(BJ), r²SCAN-D4, B2GP-PLYP-D3(BJ) and CCSD(T).", "Of the thresholds given, the lowest whose ion keeps its own bonds is e⁻ + Ta(NtBu)(OH) → Ta(NtBu)⁺ + OH + 2 e⁻, at 12.01 eV.", "In ωB97M-V the lowest dissociative attachment here is e⁻ + Ta(NtBu)(OH) → Ta(NtBu) + OH⁻, at 3.42 eV. It's the lowest in the other methods too."]}, "structures": [{"species": "Ta(NtBu)(OH)", "spin": "singlet", "⟨S²⟩_in_ωB97M-V": 0.19, "spins_relaxed": ["singlet", "triplet"], "electronic_energies_of_other_low_spins_over_this_one_eV": {"triplet": {"ωB97M-V": 0.46, "PBE0-D3(BJ)": 0.3, "r²SCAN-D4": 0.25, "B2GP-PLYP-D3(BJ)": 0.37}}, "starts_relaxed": {"by the learned potential": 74, "by DFT": 5}, "in_ωB97X-D3(BJ)": {"parts": [{"part": "Ta", "count": 1, "Hirshfeld_charge_e": 0.39, "Hirshfeld_spin": 0.0}, {"part": "NtBu", "count": 1, "distances_Å": {"Ta–N": 1.743}, "Hirshfeld_charge_e": -0.24, "Hirshfeld_spin": 0.0}, {"part": "OH", "count": 1, "distances_Å": {"Ta–O": 1.881}, "Hirshfeld_charge_e": -0.14, "Hirshfeld_spin": 0.0}], "angles_degrees": {"N–Ta–O": [115]}, "zero_point_energy_eV": 3.812, "atoms_Å": "Ta 0.000 0.000 0.000; C 2.708 -2.603 0.477; C 2.839 -1.119 0.849; C 3.963 -0.464 0.036; C 3.110 -0.969 2.352; N 1.596 -0.449 0.536; H 1.885 -3.067 1.044; H 2.495 -2.710 -0.599; H 3.638 -3.149 0.703; H 3.759 -0.553 -1.042; H 4.040 0.606 0.283; H 4.931 -0.945 0.252; H 3.177 0.096 2.623; H 2.293 -1.421 2.935; H 4.055 -1.463 2.628; O -0.955 -1.361 -0.881; H -0.807 -2.276 -1.130"}}, {"species": "Ta(NtBu)(OH)⁺", "spin": "doublet", "⟨S²⟩_in_ωB97M-V": 0.75, "starts_relaxed": {"by the learned potential": 28, "by DFT": 3}, "in_ωB97X-D3(BJ)": {"parts": [{"part": "Ta", "count": 1, "Hirshfeld_charge_e": 1.03, "Hirshfeld_spin": 1.02}, {"part": "NtBu", "count": 1, "distances_Å": {"Ta–N": 1.717}, "Hirshfeld_charge_e": 0.0, "Hirshfeld_spin": -0.02}, {"part": "OH", "count": 1, "distances_Å": {"Ta–O": 1.836}, "Hirshfeld_charge_e": -0.03, "Hirshfeld_spin": 0.01}], "angles_degrees": {"N–Ta–O": [107]}, "zero_point_energy_eV": 3.838, "atoms_Å": "Ta 0.000 0.000 0.000; C 2.622 -2.664 0.431; C 2.796 -1.201 0.852; C 3.935 -0.529 0.077; C 3.004 -1.078 2.366; N 1.560 -0.494 0.519; H 1.783 -3.131 0.971; H 2.444 -2.742 -0.654; H 3.534 -3.232 0.666; H 3.765 -0.594 -1.009; H 4.032 0.530 0.359; H 4.885 -1.034 0.307; H 3.094 -0.023 2.666; H 2.168 -1.535 2.917; H 3.930 -1.596 2.653; O -0.824 -1.484 -0.701; H -0.656 -2.422 -0.861"}}, {"species": "Ta(NtBu)(OH)⁻", "spin": "doublet", "⟨S²⟩_in_ωB97M-V": 0.76, "spins_relaxed": ["doublet", "quartet"], "starts_relaxed": {"by the learned potential": 56, "by DFT": 6}, "in_ωB97X-D3(BJ)": {"parts": [{"part": "Ta", "count": 1, "Hirshfeld_charge_e": -0.09, "Hirshfeld_spin": 1.01}, {"part": "NtBu", "count": 1, "distances_Å": {"Ta–N": 1.809}, "Hirshfeld_charge_e": -0.6, "Hirshfeld_spin": -0.02}, {"part": "OH", "count": 1, "distances_Å": {"Ta–O": 1.976}, "Hirshfeld_charge_e": -0.3, "Hirshfeld_spin": 0.01}], "angles_degrees": {"N–Ta–O": [152]}, "zero_point_energy_eV": 3.748, "atoms_Å": "Ta 0.000 0.000 0.000; C 2.255 3.429 0.486; C 0.751 3.101 0.436; C 0.086 3.575 1.743; C 0.112 3.842 -0.755; N 0.577 1.691 0.287; H 2.439 4.514 0.605; H 2.740 3.083 -0.442; H 2.722 2.892 1.327; H 0.524 3.033 2.596; H -0.991 3.343 1.716; H 0.216 4.662 1.902; H -0.965 3.613 -0.799; H 0.242 4.938 -0.679; H 0.567 3.491 -1.695; O -1.411 -1.297 -0.483; H -2.315 -1.431 -0.758"}}], "notes_on_the_results": {"doubts": ["ωB97M-V is 0.43 eV from CCSD(T) for e⁻ + Ta(NtBu)(OH) → Ta(OH) + NtBu⁺ (rearranged) + 2 e⁻ (and over 0.35 eV for 1 more threshold), so the main value is unsure.", "CCSD(T) is unsure, since its triples move it by 0.63 eV for e⁻ + Ta(NtBu)(OH) → Ta(OH)⁺ + NtBu + 2 e⁻.", "In ωB97M-V, Ta(NtBu)(OH) is a mixture of spins (⟨S²⟩ is 0.19, against 0.00 for a pure singlet), and no energy is corrected for that.", "In the reference determinant of CCSD(T), Ta(OH) is a mixture of spins (⟨S²⟩ is 2.20, against 2.00 for a pure triplet), which makes CCSD(T) and B2GP-PLYP-D3(BJ) less sure.", "The doublet of Ta(OH)⁺ lies too close to its quartet to be sure of its spin.", "The methods disagree on the spin of Ta(NtBu)⁺: the triplet is lower in PBE0-D3(BJ) and r²SCAN-D4, by up to 0.06 eV. The relaxed Ta(NtBu)⁺ is taken as the singlet in every method.", "In ωB97M-V, Ta(NtBu)⁺ is a mixture of spins (⟨S²⟩ is 0.63, against 0.00 for a pure singlet), and no energy is corrected for that.", "In the reference determinant of CCSD(T), Ta(NtBu)⁻ is a mixture of spins (⟨S²⟩ is 2.20, against 2.00 for a pure triplet), which makes CCSD(T) and B2GP-PLYP-D3(BJ) less sure.", "In the reference determinant of B2GP-PLYP-D3(BJ), Ta(NtBu)(OH)⁻ at the neutral's structure is a mixture of spins (⟨S²⟩ is 0.97, against 0.75 for a pure doublet), which makes B2GP-PLYP-D3(BJ) less sure.", "In ωB97M-V, Ta(NtBu)(OH) at the anion's structure is a mixture of spins (⟨S²⟩ is 0.52, against 0.00 for a pure singlet), and no energy is corrected for that."]}, "run_times": ["search over shapes, conformers and spins, with the learned potential OrbMol-v2, 3 runs (14 to 17 atoms): 24 to 89 s each on 4 vCPUs (AMD EPYC).", "ωB97X-D3(BJ) relaxations of a neutral species, with its vibrations, and its single points in four functionals and with spin–orbit coupling, and its ions at that structure, its Hartree–Fock orbitals and its dipole in small fields, in PySCF, 2 runs (15 to 17 atoms): 1,740 to 2,589 s each on 8 vCPUs (AMD EPYC, Intel Xeon).", "CCSD(T) in a quadruple-zeta basis, in PySCF, 6 runs (17 atoms): 5,718 to 12,837 s each on 32 vCPUs (AMD EPYC, Intel Xeon).", "search over the ions' shapes, conformers and spins, with the learned potential OrbMol-v2, 4 runs (3 to 17 atoms): 20 to 147 s each on 4 vCPUs (AMD EPYC, Intel Xeon).", "ωB97X-D3(BJ) relaxations of a cation, with its vibrations, and its single points in four functionals and with spin–orbit coupling, in PySCF, 2 runs (15 to 17 atoms): 1,003 to 1,278 s each on 8 vCPUs (AMD EPYC).", "ωB97X-D3(BJ) relaxations of an anion, with its vibrations, and its single points in four functionals and with spin–orbit coupling, in PySCF, 2 runs (15 to 17 atoms): 1,563 to 2,696 s each on 8 vCPUs (AMD EPYC).", "ωB97X-D3(BJ) relaxations of a neutral species, with its vibrations, and its single points in four functionals and with spin–orbit coupling, and its ions at that structure, its Hartree–Fock orbitals and its dipole in small fields, in PySCF, 3 runs (2 to 14 atoms): 21 to 732 s each on 4 vCPUs (AMD EPYC).", "CCSD(T) in a quadruple-zeta basis, in PySCF, 6 runs (2 to 3 atoms): 8 to 214 s each on 4 vCPUs (AMD EPYC, Intel Xeon).", "ωB97X-D3(BJ) relaxations of a cation, with its vibrations, and its single points in four functionals and with spin–orbit coupling, in PySCF, 3 runs (2 to 14 atoms): 16 to 588 s each on 4 vCPUs (AMD EPYC, Intel Xeon).", "ωB97X-D3(BJ) relaxations of an anion, with its vibrations, and its single points in four functionals and with spin–orbit coupling, in PySCF, 3 runs (2 to 14 atoms): 16 to 656 s each on 4 vCPUs (AMD EPYC, Intel Xeon).", "CCSD(T) in a quadruple-zeta basis, in PySCF, 6 runs (14 atoms): 559 to 909 s each on 8 vCPUs (AMD EPYC, Intel Xeon).", "CCSD(T) in a quadruple-zeta basis, in PySCF, 6 runs (15 atoms): 2,338 to 6,624 s each on 16 vCPUs (AMD EPYC).", "a repeat of two charges' ωB97M-V single points, for the orbital between them, in PySCF, 3 runs (17 atoms): 192 to 293 s each on 8 vCPUs (AMD EPYC, Intel Xeon)."]}